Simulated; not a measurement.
{"property": "capture of carriers at a defect's level", "host": "α-Al₂O₃", "formula": "Al2O3", "space_group": "R-3c", "defect": "C on a site of O next to N on a site of O", "symbol": "C_O–N_O", "level": "(+1/0)", "series": ["Capture at the levels of C_O–N_O in α-Al₂O₃", "Capture at the (+1/0) level of C_O in α-Al₂O₃, alone and with a neighbouring defect", "Capture at the (+1/0) level of N_O in α-Al₂O₃, alone and with a neighbouring defect"], "method": "Every value is calculated by DFT, and not measured, in our plane-wave PAW DFT code. Each is under its method's name: the screened hybrid HSE06; DD-r²SCAN, which is r²SCAN with a share of 1/ε∞ = 0.322 of unscreened exact exchange; the middle-range hybrid HISS; or plain r²SCAN, whose gap is too narrow. The cell has 190 sites, on r²SCAN's lattice, with one mean-value k-point and smooth cutoffs centred on 510 eV (HSE06 and HISS) and 540 eV (DD-r²SCAN and r²SCAN). Each charge's start came from a search of many sites, shapes and spins in r²SCAN and HSE06, on an earlier build. HSE06 relaxed those starts. To find two states that a downhill path joins, one charge's structure is then given the other charge and relaxed. Each method relaxed both states at those spins, and followed each along the line through the minima, with closed shells kept unpolarised. Lower electronic states were searched for at both minima's structures, and not at the other points. The points take a looser SCF tolerance than the default, which moved a test's energy by under 0.2 meV. Where the carrier leaves its orbital on the defect, the difference of the two curves is extended as a straight line. Levels have Kumagai and Oba's correction (Phys. Rev. B 89, 195205), and count from that method's own band edges. The ions beyond the cell are added, as a second vibration that a point charge displaces, to the relaxation energies, Huang–Rhys factors, light, barriers and cross-sections. Cross-sections follow Alkauskas, Yan and Van de Walle (Phys. Rev. B 90, 075202), on each method's anharmonic curves. All take HSE06's electron–phonon coupling with the bands within 26 meV of the edge, uncorrected for the cell's charge, and a point charge's Sommerfeld factor at HSE06's harmonic mean mass. That analysis is by our own code. There is no spin–orbit coupling, dispersion term, vibrational entropy or narrowing of the gap by vibrations.", "lab_check": {"result": "This kind missed most of the marks that were set before it was compared with measurements. Only its levels passed. The figures are HSE06's, mostly for Si, Ge and GaN, and no gate oxide or silicon nitride was checked.", "levels": "Passed in HSE06 and DD-r²SCAN, and missed in the other two. 55 of 57 were found, and missed by 0.13 eV on average (10% of the gap), and by up to 0.67. DD-r²SCAN's missed by 0.13, HISS's by 0.18 and r²SCAN's by 0.28. Differences within a host missed by 0.14 eV, which is 90% of their mean size, though those over 0.2 eV had the right sign in 93% of pairs. The only three in oxides (Ga₂O₃ and ZnO) were all about 0.4 eV too shallow (34 to 71% of their depth). HSE06's gaps of GaN and AlN are 8% too narrow, and the other hybrids' 5 to 16% too wide. Oxides' gaps may be further off.", "relaxation_energies": "Missed. 20 were too large by 0.17 eV on average (53% of the measured mean), as an offset and not a factor, and the other hybrids' were larger still. In GaN about 0.07 eV of that comes from how the measured ones are defined. Changes within a host were good to 28%, and those over 0.1 eV had the right sign in 96% of pairs. Ten phonon energies were 37% too low, largely as they leave out the ions beyond the cell.", "light": "Missed. All 16 energies were too low, by 0.45 eV on average (17%; DD-r²SCAN's missed by 12% and HISS's by 11%) and by up to 1.3 in ZnO, though changes over 0.2 eV within a host all had the right sign. Ten widths in GaN were within 11% on average, but their order was unreliable.", "cross_sections": "Missed badly. 30 of 44 got a value. The 16 that release under three times their relaxation energy were off by a median factor of 10, and by up to 10⁵. The other 14 were off by a median factor of about 6,000, and by up to 10¹⁰ or more, nearly all too low, as were all 7 at attractive centres.", "barriers": "Missed. The cross-sections' own had a value for only 11, which missed by 0.02 eV on average, or as much as their size. Of the 16 classical barriers on the curves, 8 were under 0.1 eV, and the rest were 0.12 to 2.3 eV. So a high barrier or a small cross-section here doesn't show that the real capture is slow."}, "known_error": "A random sample, of 69 levels of 25 defects, was repeated in HSE06 in a cell about twice as large, at one k-point. In gaps over 2 eV the levels moved by 0.3% of the gap on average, the relaxation energies by 1.5% of their mean and the barriers by 5% of theirs. In narrower gaps those were 1.3%, 7% and 27%, the last mostly in a few cases. Cross-sections typically moved under twofold, but at worst by over 10⁵ (in Ge). By the later, fuller set of those repeats, about one in nine distances between the minima, and one in seven Huang–Rhys factors, moved by 10% or more. Searching 26 crossings in all coordinates changed their barriers by about 20% of their mean, and lowered 5 by over 0.1 eV. In a small cell, VASP's HSE06 repeated 172 sums of the two relaxation energies to 0.3% of their mean in the wider gaps, and to 0.5% in the narrower. In one more it ended in another electronic state, and was 55% higher. A barrier that rests on an extended curve is rough. Searching 61 defects again, with three times the random moves, found a lower state at 7 of their 183 stable charges (4%).", "definitions": "Q is the mass-weighted distance along the straight line from the higher charge's minimum (x = 0) to the lower's (x = 1). A charge's relaxation energy is its energy at the other's structure above its own minimum. Its phonon energy is from the cell's curvature along Q about that minimum, and its Huang–Rhys factor counts the phonons in its relaxation. A barrier on the curves is the least classical energy at which the two states meet, with the carrier at its band's edge. Tunnelling or a crossing off the line can make a real activation energy far lower, and a repulsive centre's field adds to it. Marcus's is (released − λ)²/4λ, for the mean relaxation energy λ, where the two are within twofold. A capture is inverted if it releases more than the final charge's relaxation energy. Light's energies are vertical ones, between the level and that band's edge. They're given where they lie in the gap and both charges keep the carrier on the defect, and don't show that it glows. A width is at half height, for a Gaussian. It takes one vibration along the line for all those in the cell, and so is narrower than they would give wherever soft and stiff ones both take part. A cross-section is for direct capture by many phonons alone, into one final structure, and is the coefficient over √(3kT/m), with the density-of-states mass. It leaves out capture through excited or hydrogen-like states, other vibrations, Auger capture and light, so a real one can be far larger. The carrier is taken to be in its band, though many oxides trap holes by themselves. A host's atom between the sites, with an empty site beside it, has sometimes just swung aside by about 1 Å, with its bonds whole. A small v is a vacancy.", "notes_with_values_in_HSE06_unless_they_name_another_method": ["Some of these results are doubtful; see the notes after them."], "band_gap_eV": {"HSE06": 8.11, "DD-r²SCAN": 10.15, "HISS": 9.45, "r²SCAN": 7.15}, "level_above_valence_band_eV": {"HSE06": 3.51, "DD-r²SCAN": 4.61, "HISS": 4.14, "r²SCAN": 2.74}, "distance_between_the_minima_u½Å": {"HSE06": 1.33, "DD-r²SCAN": 1.33, "HISS": 1.33, "r²SCAN": 1.32}, "longest_move_of_an_atom_Å": {"HSE06": 0.13, "DD-r²SCAN": 0.14, "HISS": 0.13, "r²SCAN": 0.14}, "part_of_each_relaxation_energy_from_ions_beyond_the_cell_eV": 0.39, "states": [{"charge": 1, "net_spin_μB": 2, "structure_in_HSE06": "One N lies 0.71 Å from a 4-fold site of O, with 1 C at 1.37 Å and 3 Al at 1.90 to 2.05 Å. One C lies 0.72 Å from a 4-fold site of O, with 1 N at 1.37 Å, 4 Al at 2.02 to 2.54 Å and 4 O at 2.49 to 2.62 Å. Those two atoms are 1.37 Å apart.", "relaxation_energy_eV": {"HSE06": 1.51, "DD-r²SCAN": 1.62, "HISS": 1.62, "r²SCAN": 1.47}, "phonon_energy_meV": {"HSE06": 77, "DD-r²SCAN": 81, "HISS": 81, "r²SCAN": 78}, "Huang_Rhys_factor": {"HSE06": 18.0, "DD-r²SCAN": 19.0, "HISS": 19.0, "r²SCAN": 17.0}}, {"charge": 0, "net_spin_μB": 1, "structure_in_HSE06": "One N lies 0.65 Å from a 4-fold site of O, with 1 C at 1.54 Å and 3 Al at 1.84 to 1.95 Å. One C lies 0.60 Å from a 4-fold site of O, with 1 N at 1.54 Å and 4 Al at 1.94 to 2.38 Å. Those two atoms are 1.54 Å apart.", "relaxation_energy_eV": {"HSE06": 1.49, "DD-r²SCAN": 1.59, "HISS": 1.59, "r²SCAN": 1.48}, "phonon_energy_meV": {"HSE06": 70, "DD-r²SCAN": 72, "HISS": 73, "r²SCAN": 69}, "Huang_Rhys_factor": {"HSE06": 19.0, "DD-r²SCAN": 20.0, "HISS": 20.0, "r²SCAN": 19.0}}], "electron_capture": {"reaction": "C_O–N_O(+1) + e⁻ → C_O–N_O(0)", "centre": "attractive", "energy_released_eV": {"HSE06": 4.61, "DD-r²SCAN": 5.54, "HISS": 5.3, "r²SCAN": 4.41}, "barrier_on_the_curves_eV": {"DD-r²SCAN": "over 2.5", "HISS": "over 2.5"}, "Marcus's_barrier_eV": {"HSE06": 1.6, "DD-r²SCAN": 2.41, "HISS": 2.13, "r²SCAN": 1.46}, "emitted_light_eV": {"HSE06": 3.11, "DD-r²SCAN": 3.96, "HISS": 3.71, "r²SCAN": 2.93}, "its_width_at_0_K_eV": {"HSE06": 0.83, "DD-r²SCAN": 0.86, "HISS": 0.86, "r²SCAN": 0.82}, "absorbed_light_that_frees_the_carrier_eV": {"HSE06": 6.12, "DD-r²SCAN": 7.17, "HISS": 6.92, "r²SCAN": 5.88}, "doubts_on_the_cross_section": "In HSE06 the capture releases over three times its relaxation energy, where one vibration gives far too little, and other routes usually take over. An attractive centre often captures much faster through its hydrogen-like states.", "direct_multiphonon_cross_section_at_300_K_cm²": {"HSE06": "under 1e-24", "DD-r²SCAN": "under 1e-24", "HISS": "under 1e-24", "r²SCAN": "under 1e-24"}, "in_HSE06": {"coupling_eV_per_u½Å": 0.0083, "coupling_taken_at": "C_O–N_O(0)", "Sommerfeld_factor_at_300_K": 10.0}}, "hole_capture": {"reaction": "C_O–N_O(0) + h⁺ → C_O–N_O(+1)", "centre": "neutral", "energy_released_eV": {"HSE06": 3.51, "DD-r²SCAN": 4.61, "HISS": 4.14, "r²SCAN": 2.74}, "Marcus's_barrier_eV": {"HSE06": 0.67, "DD-r²SCAN": 1.4, "HISS": 1.01, "r²SCAN": 0.27}, "emitted_light_eV": {"HSE06": 2.0, "DD-r²SCAN": 2.98, "HISS": 2.52, "r²SCAN": 1.27}, "its_width_at_0_K_eV": {"HSE06": 0.81, "DD-r²SCAN": 0.85, "HISS": 0.85, "r²SCAN": 0.78}, "absorbed_light_that_frees_the_carrier_eV": {"HSE06": 5.0, "DD-r²SCAN": 6.19, "HISS": 5.73, "r²SCAN": 4.22}, "direct_multiphonon_cross_section_at_300_K_cm²": {"HSE06": 5.4e-20, "DD-r²SCAN": 1.9e-24, "HISS": 5.6e-22, "r²SCAN": 2.5e-17}, "its_range_among_the_hybrids_in_decades": 4.5, "in_HSE06": {"coupling_eV_per_u½Å": 0.033, "coupling_taken_at": "C_O–N_O(+1)", "Sommerfeld_factor_at_300_K": 1.0, "coefficient_at_300_K_cm³_per_s": 4.3e-13, "cross_section_cm²": {"150 K": 4e-20, "450 K": 1.4e-19}, "its_activation_energy_near_300_K_eV": 0.04}}, "agreement_between_methods": {"the_level_lies": {"in the gap's lower half": "HSE06, DD-r²SCAN, HISS and r²SCAN"}, "the_lower_barrier_on_the_curves_is": {"the hole's": "HSE06, DD-r²SCAN, HISS and r²SCAN"}, "the_electron's_capture_is": {"inverted": "HSE06, DD-r²SCAN, HISS and r²SCAN"}, "the_hole's_capture_is": {"inverted": "HSE06, DD-r²SCAN, HISS and r²SCAN"}, "range_of_λ_among_the_hybrids_as_percent_of_its_mean": 7}, "atoms_in_HSE06": {"orbital_that_takes_the_carrier": "By Löwdin's projections at x = 0.5 and one k-point, which can make like atoms differ, it has 43% on C1 (mostly p), 24% on N1 (mostly p) and 6% on Al3 (mostly p), and 0% on the half of the atoms that is furthest from the defect.", "bonds_and_near_distances_that_change_most_Å_from_+1_to_0": ["N1–C1 1.368 → 1.535", "Al6–C1 2.543 → 2.377", "Al1–O1 2.184 → 2.307", "Al5–C1 2.144 → 2.044", "Al4–N1 2.051 → 1.951", "Al3–C1 2.022 → 1.940"], "columns": "atom | place at x = 0, in Å from the defect's middle | move to x = 1, in Å | moments at x = 0 and 1, in μB | Bader charges likewise", "nearest_atoms": ["N1 | -0.42 0.02 0.54 | -0.06 0.05 0.02 | 0.37 0.09 | -1.79 -1.88", "C1 | 0.42 -0.02 -0.54 | 0.05 0.05 -0.11 | 0.84 0.50 | -0.71 -1.36", "Al1 | 0.18 1.80 0.30 | 0.06 -0.06 0.05 | 0.10 0.05 | 2.56 2.55", "Al2 | 0.14 -1.26 1.91 | -0.02 0.05 -0.06 | 0.04 0.02 | 2.57 2.57", "Al3 | -0.01 -1.35 -2.00 | -0.01 0.04 0.04 | 0.11 0.03 | 2.56 2.55", "Al4 | -2.27 0.18 -0.34 | 0.05 -0.01 0.01 | 0.04 0.01 | 2.58 2.58", "Al5 | 2.53 0.13 -0.14 | -0.07 0.03 -0.02 | 0.10 0.05 | 2.56 2.55", "O1 | -1.43 1.61 -1.16 | -0.04 -0.01 -0.04 | 0.04 0.04 | -1.72 -1.71", "Al6 | -0.05 1.58 -2.46 | 0.00 -0.05 0.04 | 0.06 0.06 | 2.57 2.57"]}, "curves_in_HSE06": {"columns": "x | Q in u½Å | the cell's energy in eV above its own minimum, of C_O–N_O(+1) | of C_O–N_O(0). Brackets mark a point that the curve leaves out, as one charge's electrons are changing their state there or before it, and a dash one that wasn't obtained.", "points": ["-1.30 | -1.72 | 2.629 | 6.667", "-0.98 | -1.30 | 1.423 | 4.769", "-0.67 | -0.88 | 0.620 | 3.249", "-0.34 | -0.45 | 0.155 | 2.039", "0.00 | 0.00 | 0.000 | 1.098", "0.25 | 0.33 | 0.077 | 0.605", "0.50 | 0.66 | 0.297 | 0.264", "0.75 | 1.00 | 0.647 | 0.065", "1.00 | 1.33 | 1.116 | 0.000", "1.37 | 1.81 | 1.995 | 0.134", "1.77 | 2.36 | 3.215 | 0.594", "2.20 | 2.92 | 4.667 | 1.395", "2.64 | 3.51 | (6.132) | 2.596"]}, "host_crystal": {"primitive_cell_Å": ["-4.7596 0.0000 0.0000", "2.3798 -4.1219 0.0000", "-2.3798 1.3740 4.3321"], "supercell_matrix": [[-2, -3, -1], [0, 2, -1], [3, 0, -1]], "nearest_image_Å": 12.7, "means_over_directions_in_r²SCAN": {"optical_permittivity": 3.1, "static_permittivity": 10.1, "mean_longitudinal_optical_phonon_meV": 108}, "masses_of_one_band_and_valley_in_HSE06": {"electron": {"density_of_states": 0.38, "harmonic_mean": 0.38}, "hole": {"density_of_states": 2.1, "harmonic_mean": 0.9}}}, "notes_on_the_results": {"notes_with_values_in_HSE06_unless_they_name_another_method": ["In the search for starts C_O–N_O(+1) had another spin within 0.1 eV, so its spin is undecided."]}, "run_times": ["HSE06 relaxation and search for lower electronic states in our DFT code, 3 runs (190 atoms): 23 to 26 s each on one H100.", "HSE06 in our DFT code: both charges' relaxations, the points of both curves, and the searches for lower electronic states (190 atoms): 231 s on one H100.", "HSE06 relaxation of the perfect supercell, and band edges in the primitive cell, in our DFT code (190 atoms): 22 s on one H200.", "HSE06 electron–phonon couplings with the band edges in our DFT code (190 atoms): 138 s on one H100.", "DD-r²SCAN in our DFT code: both charges' relaxations, the points of both curves, and the searches for lower electronic states (190 atoms): 270 s on one H100.", "DD-r²SCAN relaxation of the perfect supercell, and band edges in the primitive cell, in our DFT code (190 atoms): 14 s on one H200.", "HISS in our DFT code: both charges' relaxations, the points of both curves, and the searches for lower electronic states (190 atoms): 284 s on one H100.", "HISS relaxation of the perfect supercell, and band edges in the primitive cell, in our DFT code (190 atoms): 28 s on one H200.", "r²SCAN in our DFT code: both charges' relaxations, the points of both curves, and the searches for lower electronic states (190 atoms): 961 s on 32 vCPUs (AMD EPYC 9755).", "r²SCAN relaxation of the perfect supercell, and band edges in the primitive cell, in our DFT code (190 atoms): 12 s on 32 vCPUs (AMD EPYC)."]}